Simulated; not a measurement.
{"formula": "Hf3ZrO8", "space_group": "I-42m", "property": "point defect", "of": {"defect": "N on O's site", "site": ["O", "8i", 0.2487, 0.2487, 0.0985]}, "method": {"name": "HSE06 supercell at one k-point, with the atoms relaxed from where r²SCAN left them after a search in PBEsol, and corrected for its size, with r²SCAN's changes of energy in a larger supercell of 144 atoms", "program": "VASP 6.6.1, with our DFT code for the band gap and the permittivities, and pydefect 0.10.1 for the correction", "known_error": "Only two deep acceptors' levels were checked, which were 0.06 and 0.13 eV deeper than measured; those tests had no larger supercell and no relaxation in the hybrid."}, "notes": ["The remaining notes are on the crystal's structure and ground state.", "The gap in r²SCAN is typically 20 to 30% too narrow, by our tests."], "caution": "Some of these results are doubtful; see the notes after them.", "values": {"host_band_gap_eV": 6.17, "stable_charges": [3, 1, -1], "further_charges_may_be_stable": true, "transition_levels": [{"charges": "+3/+1", "above_valence_band_eV": 2.05, "below_conduction_band_eV": 4.12}, {"charges": "+1/-1", "above_valence_band_eV": 2.49, "below_conduction_band_eV": 3.69}]}, "structure": {"cell": {"a": 5.067, "c": 10.419}, "sites": [["Hf", "2a", 0, 0, 0], ["Hf", "4d", 0, 0.5, 0.25], ["Zr", "2b", 0, 0, 0.5], ["O", "8i", 0.2487, 0.2487, 0.0985], ["O", "8i", 0.2498, 0.2498, 0.3478]], "relaxed_in": "r²SCAN", "starting_structure": "an ordered model of a disordered alloy, made by putting other elements into a structure from the Materials Project or the Crystallography Open Database and relaxing it with the learned potential PET-OMat"}, "ground_state": {"method": "r²SCAN", "program": "our DFT code", "energy_above_hull_meV_per_atom": 43, "magnetic_order": "none"}, "notes_on_the_results": {"notes": ["Charges from +3 to −1 were calculated, in a supercell of 60 atoms whose images lie 9.6 Å apart. There, at one mean-value k-point, away from Γ, VASP relaxed 54 defect structures with PBEsol, and then, with r²SCAN, the best at each charge that the defect held. A relaxation stops, often at its first step in the second functional, once it is predicted to gain under 4 meV more in the first or 8 meV in the second, and that gain is counted. One that runs out of steps may have up to 50 meV left. The size correction (after Kumagai and Oba) uses a static permittivity of 17 to 129 by axis. Each of two sites of O had its own search through the charges. The numbers here are for the site O1, on which the defect costs least in r²SCAN, to within 0.05 eV, at a charge of +1.", "VASP then relaxed the perfect cell and five of the defect's structures in HSE06, on the same lattice. The perfect cell's atoms hardly moved. The valence-band top is the perfect cell's highest level, moved by r²SCAN's step from its k-point to the true top. The gap of 6.17 eV is HSE06's by our DFT code on r²SCAN's structure, plus the 0.02 eV by which relaxing widened it at the cell's k-point. These values leave out spin–orbit coupling, which hardly changes the ground state's gap.", "With r²SCAN, VASP also relaxed the states that are stable or nearly so in a larger supercell, of 144 atoms whose images lie 11.9 Å apart, and corrected them likewise. That changed their energies by −0.01 eV at +3, −0.13 eV at +2, −0.13 eV at +1, +0.01 eV at 0 and 0.00 eV at −1. HSE06 wasn't run in that cell, and its energies at those charges are given the same changes.", "As the Fermi level rises through the gap, the defect's charge goes from +3 to +1, then −1. (+3/+1) lies 2.05 eV above the valence-band top and 4.12 eV below the conduction-band bottom. It takes more than one electron at once (negative U), and there the charge +2 lies 0.19 eV higher. (+1/−1) lies 2.49 eV above the valence-band top and 3.69 eV below the conduction-band bottom. It takes more than one electron at once (negative U), and there the charge 0 lies 0.93 eV higher.", "Counting from the valence-band top, the study from r²SCAN's energies, in HSE06's gap of 6.15 eV on r²SCAN's structure, has (+3/+1) at 1.89 eV; (+1/−1) at 2.34 eV.", "At a charge of −1, it has 3 Hf at 2.04 to 2.24 Å and 1 Zr at 2.04 Å, where O had 3 Hf at 2.06 to 2.39 Å and 1 Zr at 2.07 Å. At a charge of +1, it has 1 O at 1.46 Å, 3 Hf at 2.08 to 2.54 Å and 1 Zr at 2.10 Å, where O had 3 Hf at 2.06 to 2.39 Å and 1 Zr at 2.07 Å, and one O atom has moved 1.1 Å towards the defect's site. At a charge of +3, it has 2 O at 1.42 to 1.44 Å and 2 Hf at 2.11 to 2.24 Å, where O had 3 Hf at 2.06 to 2.39 Å and 1 Zr at 2.07 Å (of which 1 Hf is now 3.65 Å away and 1 Zr is now 3.33 Å away), and lies 1.5 Å off the site, and one O atom has moved 0.9 Å towards the defect's site.", "The defect's own relaxation in HSE06 gained 0.01 eV at +3, 0.02 eV at +2, 0.01 eV at +1, 0.01 eV at 0 and 0.00 eV at −1.", "The levels on the other site are only for information, and are from r²SCAN's energies in the first supercell, counted from HSE06's valence-band top. On O2 it costs 0.02 eV more in mid-gap, and has (+3/+1) at 2.00 eV; (+1/−1) at 2.23 eV.", "No charge more positive than +3 was calculated, though it may reach one, so a level may be missing. Only the nearest neighbours are listed, so longer bonds may be left out. An element's sites are numbered in the order in which the structure lists them.", "HSE06 often makes so wide a gap too narrow, by a few tenths of an eV or, in the widest, by over 2 eV, so levels may lie further from one edge or both than is given, and one just inside the true gap may be missed."]}, "run_times": {"this_property": ["Our DFT code, HSE06 single point with band energies (12 atoms, 75 k-points, bands at 6 k-points): 74 s on 16 vCPUs (AMD EPYC).", "Our DFT code, r²SCAN single point with band energies (12 atoms, 147 k-points, bands at 4 k-points): 9 s on 4 vCPUs (AMD EPYC).", "Our DFT code, r²SCAN DFPT Γ-point phonons, permittivity and Born charges with their ground state (12 atoms, 75 k-points, further k-points of its own for the field's response): 20 s on 16 vCPUs (AMD EPYC).", "pydefect, finite-size charge corrections, 63 runs: 2 to 3 s each on 4 vCPUs, summing to 2.4 min.", "Its runs, timed or not, include those on the perfect crystal, and the semilocal search for the defect's structures."]}}